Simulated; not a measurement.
{"formula": "La4InTe3", "space_group": "I4/mmm", "property": "relaxed structure and formation energy", "method": {"name": "r²SCAN+rVV10", "program": "dft"}, "notes": ["A learned potential took the relaxation's first steps, and DFT finished it. No distortion of lower symmetry was looked for, except any that an order of spins or orbitals brings, so the crystal may be unstable against one.", "The values with spin–orbit coupling rest on a further run, with no atom moved. All the others leave it out.", "The hull is built from a list of measured and predicted phases of these elements, in the same method. Most of those were relaxed by a learned potential and then loosely by DFT, which in a few left the potential's cell as it was.", "The states at the Fermi level are averaged over about 0.1 eV.", "A label such as La1 counts that element's sites, in the structure's order.", "The formation energy is relative to double hcp La, fcc In and trigonal Te.", "Our list of phases has no other structure of this formula, so none was compared."], "structure": {"cell": {"a": 6.484, "c": 13.006}, "sites": [["La", "4c", 0, 0.5, 0], ["La", "4e", 0, 0, 0.2486], ["In", "2a", 0, 0, 0], ["Te", "2b", 0, 0, 0.5], ["Te", "4d", 0, 0.5, 0.25]], "relaxed_in": "r²SCAN+rVV10", "before_relaxation": {"source": "a calculated one from the Alexandria database", "space_group": "I4/mmm", "cell": {"a": 6.503, "c": 13.024}, "sites": [["La", "4c", 0, 0.5, 0], ["La", "4e", 0, 0, 0.2498], ["In", "2a", 0, 0, 0], ["Te", "2b", 0, 0, 0.5], ["Te", "4d", 0, 0.5, 0.25]]}}, "values": {"formation_energy_eV_per_atom": -1.556, "energy_above_hull_meV_per_atom": 0, "cohesive_energy_eV_per_atom": 4.94, "band_gap_eV": 0.0, "states_at_fermi_level_per_eV_per_atom": 0.37, "unenhanced_sommerfeld_coefficient_mJ_per_K2_per_mol_of_atoms": 0.87, "density_g_per_cm3": 6.4, "volume_Å3_per_atom": 34.18, "magnetic_order": "none", "formation_energy_with_spin_orbit_eV_per_atom": -1.555, "band_gap_with_spin_orbit_eV": 0.0, "states_at_fermi_level_with_spin_orbit_per_eV_per_atom": 0.37, "dimensions_of_bonding": 3, "is_polar": false, "nearest_neighbours_Å": {"La–In": 3.23, "La–Te": 3.24}, "neighbours": {"La1": "2 In at 3.24 Å and 4 Te (2 at 3.24 and 2 at 3.25 Å)", "La2": "1 In at 3.23 Å and 5 Te (4 at 3.24 and 1 at 3.27 Å)", "In": "6 La (2 at 3.23 and 4 at 3.24 Å) [octahedron]", "Te1": "6 La (4 at 3.24 and 2 at 3.27 Å)", "Te2": "6 La (4 at 3.24 and 2 at 3.25 Å)"}, "lowest_mixture_of_other_formulas": [{"formula": "LaTe", "space_group": "Fm-3m", "share_of_atoms": 0.75, "formation_energy_eV_per_atom": -1.842, "structure_is_from": "the Materials Project"}, {"formula": "LaIn", "space_group": "I4/mmm", "share_of_atoms": 0.25, "formation_energy_eV_per_atom": -0.664, "structure_is_from": "our own calculations"}], "energy_above_that_mixture_meV_per_atom": -9}, "notes_on_the_results": {"notes": ["Through its 4 Te, La1 shares edges with 4 La, and corners with 12 La (La–Te–La 90 to 180°). Through its 5 Te, La2 shares edges with 8 La, and corners with 9 La (La–Te–La 90 to 180°). That count leaves out In.", "The relaxed crystal is itself among the listed phases, one from Alexandria.", "No lower state came from starting with parallel or opposed spins."], "on_the_method": {"known_error": "On compounds with a large volume per atom in our tests, it missed measured formation enthalpies by 0.06 eV per atom and volumes by 1.7% on average. Its competing phases and elements may have used any of our builds. Put on one zero, their energies agreed within 0.13 meV per atom in nine of ten, but about one magnetic run in fifty ended in another state."}}, "run_times": {"relaxation_and_ground_state": ["The learned potential PET-MAD, first guess at the structure, which DFT may not use (8 atoms): 14 s on 4 vCPUs (AMD EPYC).", "r²SCAN+rVV10 single point, 12 runs: from 9 s (8 atoms, 147 k-points, light settings) to 38 s (16 atoms, 64 k-points, spin-polarised, light settings) on 4 vCPUs, summing to 4.0 min.", "r²SCAN+rVV10 relaxation (8 atoms, 147 k-points, 5 steps): 22 s on 4 vCPUs (Intel Xeon 6975P-C).", "r²SCAN+rVV10 single point with band energies (8 atoms, 200 k-points, bands at 90 k-points): 35 s on 4 vCPUs (Intel Xeon 6975P-C).", "r²SCAN+rVV10 single point with density of states (8 atoms, 75 k-points, 600-point k-mesh for the density of states): 31 s on 4 vCPUs (Intel Xeon).", "r²SCAN+rVV10+SOC single point with density of states (8 atoms, 75 k-points, 600-point k-mesh for the density of states): 4 s on one H100 GPU.", "Together these used 23 vCPU-minutes and 4 s of an H100."]}}